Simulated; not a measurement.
{"formula": "BaSrPt2Sn4", "space_group": "Amm2", "property": "Mössbauer parameters", "of": {"nucleus": "119Sn"}, "method": {"name": "r²SCAN", "program": "dft", "known_error": "In our tests its isomer shifts missed 27 measured ones by 0.12 mm/s on average, and its splittings were typically a quarter off, and too large for tin(II)."}, "notes": ["The parameters are for atoms at rest. Velocities are for the γ ray of 23.87 keV. The splitting has the sign of eQVzz, for the excited level's tabulated quadrupole moment Q of −132 mb (Stone, IAEA, INDC(NDS)-0833, 2021). A site's number counts its element's sites in the structure's order.", "The isomer shift is against CaSnO₃ or SnO₂, from the density at the nucleus by a straight line that is fitted to the measured shifts of 27 sites. How well it ranks similar crystals hasn't been tested.", "Spin–orbit coupling is left out, which can move the gradients at and beside Pt and Sn. In our tests it moved some heavy elements' by next to nothing, and Bi's in Bi₂Se₃ by over half."], "values": {"sites": {"Sn1": {"isomer_shift_mm_per_s": 2.04, "quadrupole_splitting_mm_per_s": -0.63, "Vzz_1e21_V_per_m2": 7.15, "asymmetry": 0.6, "Vzz_axis": "at 87° to its shortest bond (to Pt)"}, "Sn2": {"isomer_shift_mm_per_s": 2.09, "quadrupole_splitting_mm_per_s": -0.84, "Vzz_1e21_V_per_m2": 10.0, "asymmetry": 0.29, "Vzz_axis": "at 86° to its shortest bond (to Pt)"}}, "mean_isomer_shift_mm_per_s": 2.06}, "structure": {"cell": {"a": 7.692, "b": 4.417, "c": 12.481}, "sites": [["Ba", "2a", 0, 0, 0], ["Sr", "2b", 0.5, 0, 0.1162], ["Pt", "2a", 0, 0, 0.2706], ["Pt", "2b", 0.5, 0, 0.8447], ["Sn", "4c", 0.2024, 0, 0.7164], ["Sn", "4c", 0.3013, 0, 0.3964]], "relaxed_in": "r²SCAN", "starting_structure": "a calculated one from the Open Quantum Materials Database"}, "ground_state": {"method": "r²SCAN", "program": "dft", "energy_above_hull_meV_per_atom": 20, "magnetic_order": "none"}, "notes_on_the_results": {"notes": ["By Löwdin's projections, Sn1's valence shell holds 1.43 s and 2.71 p electrons, of which the p orbital along the axis of Vzz holds 0.84 electrons, and the two across it 0.93 each on average; Sn2's valence shell holds 1.43 s and 2.68 p electrons, of which the p orbital along the axis of Vzz holds 0.84 electrons, and the two across it 0.92 each on average. These counts move charge from anions to cations, so they compare only between sites with like neighbours, and to about 0.03 electron. In our tests an imbalance of under 0.2 electron followed the gradient poorly. In a few test crystals an s electron was worth about +3.6 mm/s of shift, and a p electron −0.4."]}, "run_times": {"this_property": ["r²SCAN single point with electric field gradients, 2 runs (8 atoms): 20 s (900 k-points) and 35 s (1,920 k-points) on 16 vCPUs (AMD EPYC).", "r²SCAN single point (8 atoms, 432 k-points): 57 s on 4 vCPUs (AMD EPYC).", "Together these used 18 vCPU-minutes."]}}